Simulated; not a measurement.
{"formula": "Y3Ni8Pd", "space_group": "R3m", "property": "electric field gradients and quadrupole couplings", "method": {"name": "r²SCAN", "program": "our DFT code", "known_error": "In our tests on 74 crystals, none a known magnet or with a U, 83 quadrupole couplings lay typically 10% from the measured ones, but small ones can be far off, and in four salts with nearly degenerate d orbitals Fe's Mössbauer splittings were mostly 1.6 to 3 times too large."}, "notes": ["The gradients are for atoms at rest. Vzz is the tensor's principal value of largest size. A coupling is the size of eQVzz/h, for the isotope's tabulated quadrupole moment Q (Stone, IAEA, INDC(NDS)-0833, 2021). A site's number counts its element's sites in the structure's order.", "The gradient at Pd is what is left of large parts that cancel. In our repeats of gradients over 0.3 × 10²¹ V/m² that passed our other checks, our DFT code's and VASP's sizes differed by over a quarter at 3 of 36 sites of Pd and 12 of 55 of Pt.", "The gradient at Ni1, Ni2, Ni3 and Ni4 is less sure than the known error says. In our repeats of gradients over 0.3 × 10²¹ V/m² that passed our other checks, our DFT code's and VASP's sizes differed by over a quarter at 17 of 48 sites of Ni and 12 of 44 of Ir, against 4% of all others.", "The gradients are those of the magnetic state, whose order, uneven filling of the orbitals or slight distortion can give a site a gradient or an asymmetry that the structure's symmetry forbids. Where it makes a site's atoms differ, the largest is given. An NQR line leaves out the hyperfine field of that order, which would split it."], "caution": "Some of these results are doubtful; see the notes after them.", "values": {"sites": {"Y1": {"Vzz_1e21_V_per_m2": 5.51, "asymmetry": 0.0}, "Y2": {"Vzz_1e21_V_per_m2": 0.15, "asymmetry": 0.0}, "Y3": {"Vzz_1e21_V_per_m2": -1.26, "asymmetry": 0.0}, "Ni1": {"Vzz_1e21_V_per_m2": 0.89, "asymmetry": 0.0, "Vzz_axis": "along c", "isotope": "61Ni", "quadrupole_coupling_size_MHz": 3.47, "highest_NQR_line_MHz": 1.73}, "Ni2": {"Vzz_1e21_V_per_m2": -3.35, "asymmetry": 0.0, "Vzz_axis": "along c", "isotope": "61Ni", "quadrupole_coupling_size_MHz": 13.1, "highest_NQR_line_MHz": 6.57}, "Ni3": {"Vzz_1e21_V_per_m2": 3.1, "asymmetry": 0.64, "Vzz_axis": "at right angles to c", "isotope": "61Ni", "quadrupole_coupling_size_MHz": 12.1, "highest_NQR_line_MHz": 6.47}, "Ni4": {"Vzz_1e21_V_per_m2": 2.48, "asymmetry": 0.84, "Vzz_axis": "at 78° to its shortest bond (to Ni)", "isotope": "61Ni", "quadrupole_coupling_size_MHz": 9.72, "highest_NQR_line_MHz": 5.41}, "Pd": {"Vzz_1e21_V_per_m2": -0.2, "asymmetry": 0.0, "isotope": "105Pd", "quadrupole_coupling_size_MHz": 3.16, "highest_NQR_line_MHz": 0.947}}}, "structure": {"cell": {"a": 4.947, "c": 24.354}, "sites": [["Y", "3a", 0, 0, 0], ["Y", "3a", 0, 0, 0.1308], ["Y", "3a", 0, 0, 0.5189], ["Ni", "3a", 0, 0, 0.3201], ["Ni", "3a", 0, 0, 0.82], ["Ni", "9b", 0.1676, 0.8324, 0.4026], ["Ni", "9b", 0.1687, 0.8313, 0.9037], ["Pd", "3a", 0, 0, 0.6381]], "relaxed_in": "r²SCAN", "starting_structure": "a calculated one from the Alexandria database"}, "ground_state": {"method": "r²SCAN", "program": "our DFT code", "energy_above_hull_meV_per_atom": 55, "magnetic_order": "ferromagnetic"}, "notes_on_the_results": {"notes": ["By Löwdin's projections, Ni2's d orbitals hold 8.86 electrons, and dxy + dx²−y² − (dxz + dyz)/2 − dz² is +0.10, with z along the axis of Vzz; Ni3's d orbitals hold 8.86 electrons, and dxy + dx²−y² − (dxz + dyz)/2 − dz² is −0.04, with z along the axis of Vzz; Ni4's d orbitals hold 8.86 electrons, and dxy + dx²−y² − (dxz + dyz)/2 − dz² is −0.02, with z along the axis of Vzz. These counts move charge from anions to cations, so they compare only between sites with like neighbours, and to about 0.03 electron. A positive imbalance makes Vzz more positive, but uneven p orbitals, which aren't counted, often outweigh it.", "At Y1, Y2, Y3 and Pd, a coarser mesh of k-points may change the gradient by up to a quarter, or by 0.04 × 10²¹ V/m² where it is small.", "Where the asymmetry is near 1, Vzz's sign and axis say little.", "The remaining notes are on the crystal's structure and ground state.", "DFT often gives a metal weak moments that the real one lacks, so this one's may not be real."]}, "run_times": {"this_property": ["Our DFT code, r²SCAN single point with electric field gradients, 2 runs (12 atoms, spin-polarised): 64 s (500 k-points) and 1.9 min (1,323 k-points) on 16 vCPUs (Intel Xeon).", "Our DFT code, r²SCAN single point (12 atoms, 500 k-points, spin-polarised): 97 s on 16 vCPUs (Intel Xeon).", "Together these used 73 vCPU-minutes."]}}